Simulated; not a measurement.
{"material": "amorphous SiO₂/largely crystalline HfO₂ with an oxide layer of 75% Po and 25% Ga", "family": "dipole layers between amorphous silica and largely crystalline hafnia", "design": {"dopant": "Po", "codopant": "Ga", "share": 25}, "added_cations_1e14_per_cm2": {"Ga": 1.81, "Po": 5.44}, "method": "Learned potentials made this structure. NEP89 quenched the two films, and PET-MAD relaxed them, and then, with every mass set to 25 u, melted the middle of the stack at 5000 K, held it at 3200 K for 4.5 ps, cooled it to 1400 K in 9 ps and then to 100 K, and relaxed it. r²SCAN at 500 eV (PAW, Γ point, dipole correction) then relaxed it for up to 12 steps, towards 0.12 eV/Å. Atoms tagged 0 stayed where the potentials put them, and those tagged 2 moved as one body. The undoped stacks' and crystalline oxides' values were calculated beforehand in the DFT code, with the same PAW files. A threshold shift is the vacuum step of a blank, which is the same stack with a layer of HfO₂, less this stack's.", "check_against_measurements": "This method missed its check: for six elements, differences between mean shifts were 0.32 V off, where 0.25 was allowed and predicting no change gives 0.44. That supports a large change's direction, and not its size. The other quantities are unchecked. No measured shift was compared for Ga. No measured shift was compared for Po.", "limits": "There is no silicon channel, gate metal or fixed charge, and the layer was put at the interface by hand. The potentials have no explicit long-range electrostatics. PET-MAD's energies favour large dipoles more than r²SCAN's do, so it probably exaggerates differences between layers. The slab's free faces can set its gap. The melt's height is fixed by an assumed volume for each oxide, which the added thickness mostly repeats.", "note": "This is one small glass. Its step scatters from glass to glass by 0.6 to 1.2 V, depending on the layer, so only the mean of many is a prediction. A state's shares are as the DFT code divides it among the atoms, and another division would give other shares.", "zero_of_the_shifts": "The blank only adds HfO₂ to HfO₂, which should shift nothing, yet its vacuum step lies 0.26 ± 0.05 V from that of the stack with no layer, for an unknown cause. So the zero of these shifts is unsure by about that much, and those from the blank were mostly more negative than the measured ones.", "threshold_shift_of_all_cells_V": {"mean": -0.705, "standard_error": 0.066, "cells": 123, "mean_from_the_stack_with_no_layer": -0.446}, "r2SCAN": {"vacuum_step_hafnia_less_silica_eV": -1.068, "slab_gap_eV": 3.309, "highest_filled_state_shares": {"O": 0.96, "Si": 0.0, "Hf": 0.04, "Po": 0.0, "Ga": 0.0}, "lowest_empty_state_shares": {"O": 0.48, "Si": 0.01, "Hf": 0.16, "Po": 0.34, "Ga": 0.02}, "threshold_shift_V": -0.612, "largest_force_left_eV_per_angstrom": 0.059, "dopants": {"Ga": {"effective_coordination_number": 4.12, "oxygen_bond_angstrom": 1.881, "share_of_its_oxygens_on_Si": 0.43, "share_of_its_oxygens_on_Hf": 0.43}, "Po": {"effective_coordination_number": 4.07, "oxygen_bond_angstrom": 2.108, "share_of_its_oxygens_on_Si": 0.36, "share_of_its_oxygens_on_Hf": 0.5}}, "Si_O_Si_bridges": 39, "oxygens_on_one_Si": 18, "O_O_bonds": 0}, "structure_from_the_learned_potentials": {"cell_angstrom": [10.5, 10.5, 30.0], "elements": "O O Si O O Si O Si Si O O O Si O O O O O O O O O O Si O O O O O Si Si O Si Si O O O O Si O O O O Si Si O Si Si Si O O Si Si O Si O O O Si O O O Si O Si O O Si O O O Si O O Hf O O O Hf O Hf O O O O O O Hf O O Hf O O O O O Hf O Hf O Hf O Hf O Hf Hf O Hf Hf Hf O Hf O O Hf O O Hf O Hf O Hf O O O O O O O O Hf Hf O Hf O O O O Hf O Hf O O O Po O O Po O O Po O Po O O O Ga O Ga O O O O O O Po Po", "tags": "10111001000001111011110001100110010111100010001010000010110100100001101012122121121112211211112112221122221222212121212211221221111211122221121211111111111111111111111", "positions_angstrom": [[5.815, 7.772, 13.964], [4.267, 9.809, 8.984], [3.499, 1.529, 11.834], [9.397, 1.76, 13.375], [10.164, 4.279, 13.625], [1.011, 0.326, 6.937], [6.202, 9.382, 7.064], [6.483, 1.107, 12.746], [4.406, 6.244, 7.406], [1.91, 1.123, 5.836], [3.037, 5.492, 7.796], [6.726, 3.792, 5.376], [10.164, 8.204, 6.824], [1.218, 6.743, 10.101], [7.12, 10.21, 13.356], [0.636, 7.966, 12.324], [8.738, 3.657, 11.576], [7.624, 4.59, 7.794], [1.93, 9.24, 10.446], [6.789, 7.359, 11.455], [2.561, 1.058, 13.075], [2.989, 1.009, 10.399], [8.337, 10.475, 8.054], [10.288, 6.881, 9.366], [7.386, 8.302, 9.103], [1.897, 3.975, 9.559], [8.712, 9.346, 11.137], [5.408, 3.419, 7.658], [9.9, 5.67, 8.36], [1.776, 7.829, 11.178], [6.305, 9.251, 14.493], [10.489, 1.35, 7.642], [3.357, 1.663, 6.362], [1.982, 3.8, 11.167], [8.288, 2.269, 6.723], [0.728, 2.861, 11.652], [3.408, 3.117, 11.604], [0.735, 4.885, 16.077], [7.965, 8.008, 10.569], [9.252, 4.658, 5.872], [2.946, 2.609, 7.643], [0.332, 9.541, 6.211], [10.156, 10.239, 18.181], [2.288, 4.052, 7.972], [7.985, 3.82, 6.404], [8.599, 2.178, 9.358], [7.794, 2.794, 10.594], [4.647, 9.438, 7.443], [2.779, 10.201, 9.504], [0.233, 6.815, 6.189], [1.908, 10.267, 8.161], [6.268, 4.406, 8.647], [8.918, 1.454, 7.961], [4.84, 5.424, 6.04], [9.939, 4.478, 15.203], [10.433, 8.205, 8.438], [3.24, 7.507, 11.754], [6.577, 3.758, 10.084], [7.622, 9.087, 7.718], [9.117, 6.878, 10.46], [4.16, 0.255, 6.59], [5.475, 5.844, 8.614], [9.91, 3.073, 12.574], [4.175, 7.852, 7.196], [10.364, 5.351, 6.828], [8.543, 8.26, 6.665], [1.026, 4.237, 6.97], [2.149, 8.109, 15.337], [0.851, 7.776, 16.214], [4.233, 2.712, 5.446], [7.281, 1.52, 11.423], [5.255, 3.833, 6.061], [0.23, 7.69, 20.969], [6.732, 0.81, 24.564], [7.512, 3.209, 18.311], [6.735, 4.309, 24.573], [1.481, 0.807, 24.564], [1.0, 6.181, 18.623], [2.776, 9.55, 24.195], [4.975, 1.04, 12.228], [8.193, 9.616, 17.449], [9.502, 2.557, 22.804], [0.21, 0.792, 20.965], [3.278, 8.864, 16.319], [8.588, 5.021, 17.818], [9.173, 7.809, 24.616], [6.78, 6.056, 22.612], [4.503, 2.637, 20.145], [2.81, 6.799, 14.681], [6.777, 9.559, 22.606], [1.452, 5.854, 20.501], [1.177, 2.743, 18.384], [3.289, 6.762, 20.242], [5.814, 7.835, 20.902], [6.781, 2.566, 22.61], [6.252, 4.984, 18.619], [10.242, 6.416, 17.141], [1.529, 6.053, 22.612], [2.779, 2.553, 24.198], [6.733, 7.81, 24.565], [6.323, 9.679, 20.167], [6.366, 2.321, 19.565], [8.028, 9.556, 24.19], [4.249, 9.552, 22.804], [0.115, 0.807, 23.09], [8.029, 2.555, 24.194], [1.76, 9.369, 19.598], [8.029, 6.056, 24.197], [2.777, 6.051, 24.199], [0.114, 7.806, 23.091], [3.922, 7.803, 24.622], [3.491, 6.054, 12.995], [3.927, 4.302, 24.624], [0.121, 4.344, 20.967], [5.363, 7.804, 23.094], [6.481, 10.038, 18.261], [4.251, 6.054, 22.811], [10.326, 1.549, 17.283], [1.48, 7.803, 24.567], [0.118, 4.307, 23.094], [6.145, 4.994, 15.464], [3.039, 10.108, 20.893], [9.173, 0.804, 24.615], [9.5, 9.557, 22.798], [8.294, 9.456, 19.915], [3.921, 0.798, 24.617], [1.531, 2.563, 22.611], [2.774, 1.46, 20.455], [2.594, 4.065, 20.29], [5.069, 0.625, 21.001], [5.195, 6.136, 20.069], [5.368, 4.306, 23.098], [2.03, 5.099, 12.112], [1.084, 2.679, 20.388], [4.961, 7.022, 18.177], [4.254, 2.556, 22.81], [1.527, 9.554, 22.608], [9.177, 4.304, 24.618], [5.363, 0.804, 23.092], [7.162, 9.022, 15.808], [10.254, 9.512, 20.142], [1.484, 4.306, 24.572], [4.225, 9.372, 19.428], [9.501, 6.056, 22.808], [3.147, 8.027, 18.308], [1.842, 9.366, 14.334], [6.967, 2.479, 16.532], [2.661, 3.452, 16.957], [8.959, 0.52, 16.069], [5.027, 10.226, 14.628], [3.118, 0.455, 14.955], [5.292, 5.333, 12.8], [7.068, 6.32, 13.21], [9.462, 3.049, 15.854], [5.178, 4.359, 20.978], [3.991, 2.761, 15.322], [5.748, 3.2, 15.367], [8.67, 7.866, 13.652], [8.322, 1.847, 14.97], [1.598, 1.856, 16.138], [9.181, 2.279, 18.707], [8.961, 5.766, 15.438], [4.084, 2.693, 18.188], [6.704, 2.222, 13.967], [8.777, 7.718, 17.673], [9.732, 9.333, 12.928], [6.995, 6.154, 17.016]]}, "structure_after_r2SCAN": {"cell_angstrom": [10.5, 10.5, 30.0], "elements": "O O Si O O Si O Si Si O O O Si O O O O O O O O O O Si O O O O O Si Si O Si Si O O O O Si O O O O Si Si O Si Si Si O O Si Si O Si O O O Si O O O Si O Si O O Si O O O Si O O Hf O O O Hf O Hf O O O O O O Hf O O Hf O O O O O Hf O Hf O Hf O Hf O Hf Hf O Hf Hf Hf O Hf O O Hf O O Hf O Hf O Hf O O O O O O O O Hf Hf O Hf O O O O Hf O Hf O O O Po O O Po O O Po O Po O O O Ga O Ga O O O O O O Po Po", "tags": "10111001000001111011110001100110010111100010001010000010110100100001101012122121121112211211112112221122221222212121212211221221111211122221121211111111111111111111111", "positions_angstrom": [[5.747, 7.785, 13.973], [4.267, 9.809, 8.984], [3.405, 1.532, 11.855], [9.331, 1.752, 13.416], [10.108, 4.256, 13.706], [1.011, 0.326, 6.937], [6.202, 9.382, 7.064], [6.397, 1.147, 12.786], [4.406, 6.244, 7.406], [1.91, 1.123, 5.836], [3.037, 5.492, 7.796], [6.726, 3.792, 5.376], [10.164, 8.204, 6.824], [1.214, 6.762, 10.114], [6.978, 10.249, 13.438], [0.567, 8.005, 12.312], [8.676, 3.634, 11.62], [7.624, 4.59, 7.794], [1.928, 9.261, 10.454], [6.765, 7.321, 11.45], [2.425, 1.007, 13.034], [2.995, 1.029, 10.383], [8.337, 10.475, 8.054], [10.288, 6.881, 9.366], [7.386, 8.302, 9.103], [1.897, 3.988, 9.573], [8.638, 9.342, 11.191], [5.408, 3.419, 7.658], [9.9, 5.67, 8.36], [1.736, 7.862, 11.197], [6.151, 9.275, 14.546], [10.489, 1.35, 7.642], [3.357, 1.663, 6.362], [1.931, 3.841, 11.192], [8.288, 2.269, 6.723], [0.663, 2.919, 11.677], [3.323, 3.124, 11.669], [0.587, 4.855, 16.224], [7.944, 8.0, 10.575], [9.252, 4.658, 5.872], [2.946, 2.609, 7.643], [0.332, 9.541, 6.211], [9.992, 10.217, 18.28], [2.288, 4.052, 7.972], [7.985, 3.82, 6.404], [8.599, 2.178, 9.358], [7.767, 2.772, 10.6], [4.647, 9.438, 7.443], [2.78, 10.21, 9.503], [0.233, 6.815, 6.189], [1.908, 10.267, 8.161], [6.268, 4.406, 8.647], [8.918, 1.454, 7.961], [4.84, 5.424, 6.04], [9.828, 4.459, 15.282], [10.433, 8.205, 8.438], [3.182, 7.552, 11.837], [6.569, 3.754, 10.083], [7.622, 9.087, 7.718], [9.115, 6.887, 10.46], [4.16, 0.255, 6.59], [5.475, 5.844, 8.614], [9.853, 3.073, 12.625], [4.175, 7.852, 7.196], [10.364, 5.351, 6.828], [8.543, 8.26, 6.665], [1.026, 4.237, 6.97], [1.89, 8.189, 15.453], [0.582, 7.751, 16.263], [4.233, 2.712, 5.446], [7.192, 1.525, 11.445], [5.255, 3.833, 6.061], [0.095, 7.78, 21.1], [6.592, 0.913, 24.699], [7.329, 3.218, 18.388], [6.595, 4.412, 24.709], [1.341, 0.911, 24.699], [0.82, 6.316, 18.738], [2.637, 9.653, 24.33], [4.875, 1.08, 12.324], [8.034, 9.606, 17.515], [9.362, 2.661, 22.94], [0.041, 0.889, 21.078], [2.928, 9.001, 16.481], [8.387, 5.014, 17.894], [9.034, 7.913, 24.751], [6.64, 6.159, 22.747], [4.38, 2.698, 20.296], [2.654, 6.942, 14.764], [6.637, 9.663, 22.742], [1.271, 5.962, 20.631], [0.997, 2.736, 18.507], [3.116, 6.847, 20.342], [5.634, 7.927, 21.014], [6.641, 2.669, 22.745], [6.063, 5.011, 18.737], [10.033, 6.39, 17.251], [1.389, 6.157, 22.747], [2.639, 2.657, 24.333], [6.593, 7.914, 24.7], [6.189, 9.76, 20.282], [6.225, 2.362, 19.707], [7.888, 9.659, 24.325], [4.109, 9.655, 22.94], [-0.025, 0.911, 23.225], [7.89, 2.659, 24.329], [1.625, 9.431, 19.733], [7.889, 6.16, 24.332], [2.638, 6.155, 24.334], [-0.026, 7.91, 23.226], [3.782, 7.907, 24.757], [3.378, 6.127, 13.104], [3.787, 4.405, 24.759], [-0.023, 4.435, 21.093], [5.223, 7.907, 23.229], [6.369, 10.107, 18.365], [4.112, 6.157, 22.946], [10.182, 1.521, 17.379], [1.341, 7.907, 24.702], [-0.022, 4.41, 23.23], [5.926, 4.966, 15.622], [2.912, 10.186, 21.031], [9.034, 0.907, 24.75], [9.36, 9.661, 22.934], [8.146, 9.414, 20.04], [3.782, 0.902, 24.752], [1.392, 2.667, 22.746], [2.632, 1.532, 20.615], [2.428, 4.16, 20.353], [4.921, 0.702, 21.136], [5.032, 6.213, 20.193], [5.228, 4.409, 23.233], [1.985, 5.142, 12.149], [0.959, 2.768, 20.533], [4.801, 7.088, 18.299], [4.114, 2.66, 22.946], [1.387, 9.658, 22.743], [9.037, 4.408, 24.753], [5.223, 0.907, 23.227], [6.981, 9.045, 15.88], [10.095, 9.597, 20.278], [1.344, 4.41, 24.708], [4.082, 9.476, 19.533], [9.362, 6.16, 22.943], [2.974, 8.114, 18.463], [1.53, 9.443, 14.458], [6.833, 2.445, 16.605], [2.505, 3.396, 17.115], [8.844, 0.487, 16.118], [4.792, 10.114, 14.685], [2.932, 0.472, 14.959], [5.18, 5.403, 12.871], [6.966, 6.354, 13.219], [9.368, 3.009, 15.906], [5.009, 4.444, 21.106], [3.837, 2.737, 15.44], [5.602, 3.162, 15.459], [8.609, 7.864, 13.688], [8.231, 1.826, 15.014], [1.502, 1.763, 16.3], [8.971, 2.247, 18.729], [8.81, 5.704, 15.49], [3.913, 2.668, 18.333], [6.617, 2.256, 14.018], [8.532, 7.682, 17.724], [9.669, 9.312, 12.958], [6.769, 6.143, 17.117]]}, "run_times": ["melt and quench of 2 cells with the learned potential PET-MAD, 64 runs (167 atoms): 2,151 to 11,276 s each on 4 vCPUs (AMD EPYC, Intel Xeon).", "r²SCAN relaxation, 127 runs (167 atoms): 520 to 3,984 s each on 16 vCPUs (AMD EPYC, Intel Xeon).", "HSE06 single point, 4 runs (167 atoms): 663 to 1,108 s each on 16 vCPUs (AMD EPYC, Intel Xeon)."]}